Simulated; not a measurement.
{"formula": "AgHg2BSe4", "space_group": "I-4", "property": "orbital make-up of the electronic states", "method": {"name": "r²SCAN+rVV10, with Löwdin's projections of the states", "program": "our DFT code", "known_error": "In our tests on 61 crystals, our DFT code and VASP agreed within 0.05 eV on a centre and 1 point on a share nine times in ten, but another choice of orbitals often changes a share by 10 to 60% of itself, and typically moves a centre by 0.1 eV, or by 0.3 for an early metal's d and 0.7 for a metal's p."}, "notes": ["Our DFT code projects the states on free atoms' orbitals, made orthogonal by Löwdin's method, and our own script averages over energy, so counts and shares are approximate.", "A shell's centre is the mean energy of the middle 80% of its filled states, over all its element's atoms, and its marks are the means around their 10% and 90% points. Its count includes its share of the bonds, so a formally empty shell has one too.", "Energies are from the valence-band top, and states are counted down to −12 eV, or −17 for Hg 5d, B 2p and Se 4p. A shell may have gaps between its marks, so its centre is a mean and needn't be a level. Weight in a distant band can pull a mark far out, and the centre too.", "The shares of the highest filled and the lowest empty state are means over any states that are degenerate with them. Those within 0.3 eV can differ, since a flatter band nearby can outweigh that state.", "These states are calculated without spin–orbit coupling, which would split Hg 5d and Se 4p, and could mix or swap the make-up of the band edges.", "The remaining notes are on the crystal's structure and ground state.", "r²SCAN+rVV10 puts Cu's and Ag's filled d levels too high, so such a compound's gap is typically 0.6 to 1.1 eV too narrow, and can close.", "With spin–orbit coupling a gap in r²SCAN+rVV10 is usually too narrow, so it needn't be nearer the real one than the gap without."], "caution": "Some of these results are doubtful; see the notes after them.", "structure": {"cell": {"a": 5.777, "c": 11.376}, "sites": [["Ag", "2a", 0, 0, 0], ["Hg", "2b", 0, 0, 0.5], ["Hg", "2c", 0, 0.5, 0.25], ["B", "2d", 0, 0.5, 0.75], ["Se", "8g", 0.1994, 0.2916, 0.8583]], "relaxed_in": "r²SCAN+rVV10", "starting_structure": "a calculated one from the Alexandria database"}, "values": {"filled_shells": {"Ag 4d": {"electrons_per_atom": 9.8, "centre_eV": -3.47, "lower_mark_eV": -4.6, "upper_mark_eV": -1.6}, "Hg 5d": {"electrons_per_atom": 10.0, "centre_eV": -6.88, "lower_mark_eV": -7.3, "upper_mark_eV": -5.7}, "B 2p": {"electrons_per_atom": 2.3, "centre_eV": null, "lower_mark_eV": null, "upper_mark_eV": -2.5}, "Se 4p": {"electrons_per_atom": 4.6, "centre_eV": -3.11, "lower_mark_eV": -6.8, "upper_mark_eV": -0.6}}, "shares_within_0.3_eV_of_the_valence_band_top_percent": {"Se 4p": 79, "Ag 4d": 13, "Hg 5d": 4, "B 2p": 1, "the rest": 4}, "shares_within_0.3_eV_of_the_conduction_band_bottom_percent": {"Se 4p": 25, "Ag 4d": 1, "Hg 5d": 1, "the rest": 73}, "shares_of_the_highest_filled_state_percent": {"Se 4p": 80, "Ag 4d": 14, "Hg 5d": 4, "B 2p": 1, "the rest": 2}, "shares_of_the_lowest_empty_state_percent": {"Se 4p": 12, "Hg 5d": 1, "the rest": 87}}, "ground_state": {"method": "r²SCAN+rVV10", "program": "our DFT code", "energy_above_hull_meV_per_atom": 49, "magnetic_order": "none"}, "notes_on_the_results": {"notes": ["Part of B 2p lies far down, among the s bands, which pull its lower mark down to −13.5 eV, and can pull its centre too, which comes out at −6.64 eV, so neither is given as a value.", "At the conduction-band bottom the band is so light that few k-points lie near it, so the shares within 0.3 eV of it may be off by 10 points.", "The rest of the states lies in shells that aren't named, such as most elements' outer s, or in no orbital, as between the atoms. At the conduction-band bottom it is so large that the named shells are a poor description. Most metals' empty p shells aren't projected on, so their neighbours' counts and shares take in part of that weight."]}, "run_times": {"this_property": ["Our DFT code, r²SCAN+rVV10 single point with density of states (8 atoms, 6×6×6 k-mesh, 11×11×11 k-mesh for the density of states): 27 s on 16 vCPUs (AMD EPYC)."]}}